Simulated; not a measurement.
{"material": "Ta₂AlC on AlGaN₂(10-10)", "family": "contacts to nitride semiconductors", "design": {"semiconductor": "AlGaN2", "face": "(10-10)", "contact": "Ta2AlC"}, "name": "Ta₂AlC on AlGaN₂(10-10)", "semiconductor": "AlGaN2", "semiconductor_face": "(10-10)", "contact": "Ta2AlC", "contact_structure": "MAX phase", "contact_space_group": "P6_3/mmc", "spin": "none, so any magnetic order is left out", "terminating_element": null, "segregated_element": null, "method": "Periodic cells of alternating semiconductor and contact, each with two interfaces and its own orientation of the contact, which takes the strain. The learned potential PET-MAD chose each cell's endings and arrangement. Our DFT code then relaxed all but the semiconductor's middle in r²SCAN (PAW, 480 eV). A barrier joins r²SCAN's Fermi level to the bulk's HSE06 band edges through the electrostatic potential in that middle, with spin–orbit coupling in the valence edge. It is the named face's, and the interface energy is the mean of that face's and the opposite one's. The interface energy is against the bulk semiconductor and the strained contact, whose strain energy is the learned potential's, at the chemical potentials given, which are in the middle of any range that is left free, and against the pure element for any added atoms. That with no reservoir has each cell at the potentials that favour it least, of those that the two crystals allow with the difference between the two mixed elements held as given. A relaxation has settled once its forces are under 0.12 eV/Å and the next step promises under 0.03 eV, or once they are under 0.35 eV/Å and two steps have gained under 0.03 eV.", "check_against_measurements": {"summary": "This method failed its comparison with measurements on such contacts. Against published electron barriers of 13 contacts on GaN and AlN, it was 1.16 eV off (root mean square), though studies of n-type and p-type layers differ by more than that among themselves. Within one study, the difference between two contacts was 1.00 eV off, which is worse than the 0.42 eV of predicting none. AlGaN₂, BN, most compounds and interface energies are unchecked. That comparison came before the search was made to favour stoichiometric faces, and a rerun of most of its cases was still worse than predicting none. The calculated gaps of GaN and AlN are 3.15 and 5.61 eV, against a measured 3.43 (Liu et al., MRS Proceedings) and 6.02 (Physical Review B 82, 075208, 2010). So these values are this method's, and aren't known to be a real contact's.", "properties": {}}, "notes": ["this face is nonpolar, but the ordered crystal's two sides differ, so the barrier is one side's, and is rough, as the potential's slope in the semiconductor's middle is followed in a straight line to the face", "every interface is clean and at 0 K; the search lets the outer 3 to 4 Å of each crystal mix, which for a reactive metal can take up most or all of the contact, as that may be only 11 Å thick", "the search is short and can miss the lowest arrangement, and the barriers have no image lowering or band bending", "the k-mesh is shifted to leave out the zone's centre, so states at a band's very edge aren't sampled; a negative barrier means that the Fermi level lies in the band, and its size is rough", "VASP supplied the band edges' small steps from the k-mesh to the true extrema, and the spin–orbit shift", "the two mixed elements' chemical potentials differ as the energies of formation of AlN and GaN do, or as nearly as the contact allows", "in choosing the cells, any more or less N than a stoichiometric face has was priced at whichever end of the semiconductor's range of chemical potentials favours it least", "AlGaN₂ is an ordered crystal, which stands for the alloy with equal parts"], "caution": "Some of these results are doubtful; see the notes after them.", "electron_barrier_eV": 1.95, "hole_barrier_eV": 2.23, "hse06_band_gap_eV": 4.18, "interface_energy_J_per_m2": -0.09, "interface_energy_with_no_reservoir_J_per_m2": 0.09, "values_are": "means over the cells", "cells_without_a_result": 0, "barrier_standard_error_eV": 0.27, "barrier_standard_error_is": "from the 0.27 eV by which such a contact's cells usually scatter", "chemical_potentials_against_the_elements_eV": {"Al": -2.13, "Ga": -0.18, "N": -1.11, "Ta": -0.09, "C": -0.18}, "cells": [{"contact_face": "(0001)", "contact_strains_percent": [2.2, -4.3], "area_angstrom2": 32.1, "formula": "C12Al24Ga18N34Ta24", "electron_barrier_eV": 1.95, "hole_barrier_eV": 2.23, "interface_energy_J_per_m2": -0.09, "rough_electron_barrier_at_the_opposite_face_eV": 1.01, "k_mesh": [6, 6, 1], "largest_force_eV_per_angstrom": 0.059, "relaxation_settled": true, "thickest_mixed_layer_angstrom": 0.0, "contact_atoms": 44, "contact_atoms_over_3.6_angstrom_from_the_semiconductors": 34, "structure_from_the_learned_potential": {"lattice_angstrom": [[3.145, 5.098, 0.0], [-3.145, 5.098, 0.0], [1.577, 0.659, 42.434]], "species": ["Ta", "Ta", "Ta", "Ta", "C", "C", "C", "C", "Ta", "Ta", "Ta", "Ta", "N", "N", "Ga", "Ga", "Al", "Al", "N", "N", "N", "N", "Ga", "Ga", "Al", "N", "Al", "N", "Ga", "N", "Ga", "N", "Al", "N", "Al", "N", "Ga", "N", "Ga", "N", "Al", "N", "Al", "N", "Ga", "N", "Ga", "N", "Al", "N", "Al", "N", "Ga", "N", "Ga", "N", "Al", "N", "Al", "N", "Ga", "N", "Ga", "N", "Al", "Al", "N", "N", "N", "N", "Ga", "Ga", "Al", "Al", "N", "N", "N", "N", "Ga", "Ga", "Ta", "Ta", "Ta", "Ta", "C", "C", "C", "C", "Ta", "Ta", "Ta", "Ta", "Al", "Al", "Al", "Al", "Ta", "Ta", "Ta", "Ta", "C", "C", "C", "C", "Ta", "Ta", "Ta", "Ta", "Al", "Al", "Al", "Al"], "cartesian_positions_angstrom": [[-1.579, 7.595, -14.769], [1.567, 7.595, -14.769], [-0.006, 10.137, -14.739], [-0.006, 5.039, -14.739], [-1.576, 5.896, -13.496], [1.569, 5.896, -13.496], [-0.004, 8.39, -13.443], [-0.004, 3.293, -13.443], [-1.577, 4.206, -12.236], [1.568, 4.206, -12.236], [-0.004, 1.527, -12.125], [-0.004, 6.625, -12.125], [-1.575, 5.665, -10.598], [1.57, 5.665, -10.598], [1.572, 7.624, -10.253], [-1.573, 7.624, -10.253], [-1.572, 5.104, -8.713], [1.573, 5.104, -8.713], [-1.572, 3.216, -8.538], [1.574, 3.216, -8.538], [-0.0, 0.576, -7.785], [-0.0, 5.673, -7.785], [0.001, 7.622, -7.658], [0.001, 2.525, -7.658], [0.001, 5.108, -5.908], [-0.0, 3.217, -5.893], [0.001, 0.01, -5.908], [-0.0, 8.315, -5.893], [-1.573, 2.55, -4.994], [1.573, 5.681, -4.994], [1.573, 2.55, -4.994], [-1.573, 5.681, -4.994], [1.573, 5.109, -3.178], [1.573, 3.217, -3.178], [-1.573, 5.109, -3.178], [-1.573, 3.217, -3.178], [0.0, 2.55, -2.27], [0.0, 0.584, -2.27], [0.0, 7.647, -2.27], [0.0, 5.681, -2.27], [0.0, 0.012, -0.454], [0.0, 8.314, -0.454], [0.0, 5.109, -0.454], [0.0, 3.217, -0.454], [1.573, 2.55, 0.454], [-1.573, 5.681, 0.454], [-1.573, 2.55, 0.454], [1.573, 5.681, 0.454], [-1.573, 5.109, 2.27], [-1.573, 3.217, 2.27], [1.573, 5.109, 2.27], [1.573, 3.217, 2.27], [0.0, 7.647, 3.178], [0.0, 5.681, 3.178], [0.0, 2.55, 3.178], [0.0, 0.584, 3.178], [0.0, 5.109, 4.994], [0.0, 3.217, 4.994], [0.0, 0.012, 4.994], [0.0, 8.314, 4.994], [-1.572, 2.552, 5.892], [1.572, 5.685, 5.906], [1.573, 2.552, 5.892], [-1.573, 5.685, 5.906], [1.573, 5.109, 7.707], [-1.572, 5.109, 7.707], [1.573, 3.215, 7.728], [-1.573, 3.215, 7.728], [-0.0, 5.682, 8.622], [-0.0, 0.584, 8.622], [0.0, 2.542, 8.611], [0.0, 7.639, 8.611], [0.001, 5.118, 10.423], [0.001, 10.215, 10.423], [0.001, 3.234, 10.45], [0.001, 8.331, 10.449], [-1.573, 5.701, 11.295], [1.572, 5.701, 11.295], [-1.571, 7.697, 11.381], [1.574, 7.697, 11.381], [-1.574, 5.702, 13.364], [1.572, 5.702, 13.364], [-0.001, 8.274, 13.656], [-0.001, 3.176, 13.656], [-0.002, 1.431, 14.775], [-0.002, 6.529, 14.775], [1.572, 4.02, 14.834], [-1.573, 4.02, 14.834], [1.571, 7.361, 16.073], [-1.574, 7.361, 16.073], [-0.002, 4.84, 16.096], [-0.002, 9.937, 16.096], [-0.006, 8.179, 18.349], [1.567, 5.636, 18.359], [-1.578, 5.636, 18.359], [-0.006, 3.082, 18.349], [-0.004, 9.918, 20.614], [1.569, 7.371, 20.617], [-1.576, 7.371, 20.617], [-0.004, 4.82, 20.614], [1.572, 3.99, 21.887], [-0.001, 6.541, 21.885], [-0.001, 1.443, 21.885], [-1.573, 3.99, 21.887], [-0.002, 8.259, 23.166], [1.571, 5.71, 23.156], [-1.574, 5.71, 23.156], [-0.002, 3.161, 23.166], [-0.006, 10.001, 25.422], [1.568, 7.436, 25.424], [-1.578, 7.436, 25.424], [-0.006, 4.903, 25.422]]}, "structure_relaxed_in_r2scan": {"lattice_angstrom": [[3.145, 5.098, 0.0], [-3.145, 5.098, 0.0], [1.573, 0.643, 42.344]], "species": ["Ta", "Ta", "Ta", "Ta", "C", "C", "C", "C", "Ta", "Ta", "Ta", "Ta", "N", "N", "Ga", "Ga", "Al", "Al", "N", "N", "N", "N", "Ga", "Ga", "Al", "N", "Al", "N", "Ga", "N", "Ga", "N", "Al", "N", "Al", "N", "Ga", "N", "Ga", "N", "Al", "N", "Al", "N", "Ga", "N", "Ga", "N", "Al", "N", "Al", "N", "Ga", "N", "Ga", "N", "Al", "N", "Al", "N", "Ga", "N", "Ga", "N", "Al", "Al", "N", "N", "N", "N", "Ga", "Ga", "Al", "Al", "N", "N", "N", "N", "Ga", "Ga", "Ta", "Ta", "Ta", "Ta", "C", "C", "C", "C", "Ta", "Ta", "Ta", "Ta", "Al", "Al", "Al", "Al", "Ta", "Ta", "Ta", "Ta", "C", "C", "C", "C", "Ta", "Ta", "Ta", "Ta", "Al", "Al", "Al", "Al"], "cartesian_positions_angstrom": [[-1.574, 7.601, -14.778], [1.572, 7.601, -14.778], [-0.001, 10.154, -14.76], [-0.001, 5.056, -14.76], [-1.574, 5.911, -13.487], [1.572, 5.911, -13.487], [-0.001, 8.397, -13.458], [-0.001, 3.3, -13.458], [-1.574, 4.185, -12.271], [1.572, 4.185, -12.271], [-0.001, 1.51, -12.109], [-0.001, 6.608, -12.109], [-1.574, 5.645, -10.593], [1.572, 5.645, -10.593], [1.572, 7.63, -10.254], [-1.574, 7.63, -10.254], [-1.573, 5.111, -8.724], [1.572, 5.111, -8.724], [-1.573, 3.228, -8.517], [1.572, 3.228, -8.517], [-0.0, 0.586, -7.77], [-0.0, 5.684, -7.77], [-0.0, 7.633, -7.662], [-0.0, 2.536, -7.662], [-0.0, 5.109, -5.922], [-0.0, 3.217, -5.877], [-0.0, 0.011, -5.922], [-0.0, 8.314, -5.877], [-1.573, 2.55, -4.994], [1.573, 5.681, -4.994], [1.573, 2.55, -4.994], [-1.573, 5.681, -4.994], [1.573, 5.109, -3.178], [1.573, 3.217, -3.178], [-1.573, 5.109, -3.178], [-1.573, 3.217, -3.178], [0.0, 2.55, -2.27], [0.0, 0.584, -2.27], [0.0, 7.647, -2.27], [0.0, 5.681, -2.27], [0.0, 0.012, -0.454], [0.0, 8.314, -0.454], [0.0, 5.109, -0.454], [0.0, 3.217, -0.454], [1.573, 2.55, 0.454], [-1.573, 5.681, 0.454], [-1.573, 2.55, 0.454], [1.573, 5.681, 0.454], [-1.573, 5.109, 2.27], [-1.573, 3.217, 2.27], [1.573, 5.109, 2.27], [1.573, 3.217, 2.27], [0.0, 7.647, 3.178], [0.0, 5.681, 3.178], [0.0, 2.55, 3.178], [0.0, 0.584, 3.178], [0.0, 5.109, 4.994], [0.0, 3.217, 4.994], [0.0, 0.012, 4.994], [0.0, 8.314, 4.994], [-1.573, 2.551, 5.906], [1.573, 5.686, 5.897], [1.573, 2.551, 5.906], [-1.573, 5.686, 5.897], [1.572, 5.113, 7.72], [-1.573, 5.113, 7.72], [1.572, 3.218, 7.717], [-1.573, 3.218, 7.717], [-0.0, 5.692, 8.617], [-0.0, 0.594, 8.617], [-0.0, 2.55, 8.628], [-0.0, 7.648, 8.628], [-0.0, 5.135, 10.447], [-0.0, 10.232, 10.447], [-0.0, 3.249, 10.432], [-0.0, 8.347, 10.432], [-1.573, 5.735, 11.292], [1.572, 5.735, 11.292], [-1.573, 7.735, 11.413], [1.572, 7.735, 11.413], [-1.573, 5.667, 13.373], [1.572, 5.667, 13.373], [-0.001, 8.277, 13.711], [-0.001, 3.18, 13.711], [-0.001, 1.409, 14.778], [-0.001, 6.506, 14.778], [1.572, 4.019, 14.866], [-1.573, 4.019, 14.866], [1.572, 7.345, 16.083], [-1.573, 7.345, 16.083], [-0.001, 4.841, 16.095], [-0.001, 9.938, 16.095], [-0.001, 8.145, 18.33], [1.572, 5.604, 18.347], [-1.574, 5.604, 18.347], [-0.001, 3.048, 18.33], [-0.001, 9.916, 20.572], [1.572, 7.366, 20.57], [-1.574, 7.366, 20.57], [-0.001, 4.818, 20.572], [1.572, 3.984, 21.847], [-0.001, 6.532, 21.847], [-0.001, 1.435, 21.847], [-1.574, 3.984, 21.847], [-0.001, 8.247, 23.121], [1.572, 5.698, 23.118], [-1.574, 5.698, 23.118], [-0.001, 3.15, 23.121], [-0.001, 10.021, 25.35], [1.572, 7.454, 25.347], [-1.574, 7.454, 25.347], [-0.001, 4.923, 25.35]]}}], "notes_on_the_results": {"notes": ["a negative interface energy may mean that the two crystals gain by reacting, or may come from where a free chemical potential was put in its range. The barrier is that of the arrangements found, and another search could give a different one", "the search could add or remove atoms at the chemical potentials given, as if from a reservoir, and the interface energy includes what that gained; had the two crystals been their only source, with pure elements left over or the alloy's proportions shifted, the same cells would give 0.09 J/m², or less if those elements reacted in turn"]}, "run_times": ["structure search with the learned potential PET-MAD (112 atoms): 522 s on 16 vCPUs (AMD EPYC).", "r²SCAN relaxation in our DFT code (112 atoms): 264 s on 16 vCPUs (AMD EPYC).", "r²SCAN single point in our DFT code (112 atoms): 468 s on 16 vCPUs (AMD EPYC)."]}